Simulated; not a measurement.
{"formula": "Sr2RuO4", "space_group": "I4/mmm", "property": "the elastic constants, and the bulk, shear and Young's moduli", "method": {"name": "small strains, starting from the crystal as relaxed in r²SCAN", "program": "our DFT code", "run_in": "r²SCAN", "as_run": ["Our DFT code strained the relaxed crystal, in r²SCAN."], "in_general": "The cell is strained slightly along each independent direction, its atoms are relaxed, and the elastic constants are read from the stresses, in the ground state's own method and magnetic order. The moduli are Hill's means for a dense polycrystal at 0 K. They say how a perfect crystal gives at first, and nothing of when it yields or breaks. Our DFT code, VASP or ABINIT gives the forces and stresses, and our own scripts fit the constants to them. Outside our DFT code they also relax the atoms, and they correct VASP's stress for its cutoff.", "caveats": ["The ground state's runs didn't search the filling of the open d or f shell, so a state of lower energy, perhaps with a gap, may have been missed."]}, "notes": ["Our DFT code strained the relaxed crystal, in r²SCAN."], "values": {"bulk_modulus_in_GPa": 147, "shear_modulus_in_GPa": 78, "Young's_modulus_in_GPa": 199}, "structure": {"cell": {"a": 3.89, "c": 12.691}, "sites": [["Sr", "4e", 0, 0, 0.3538], ["Ru", "2a", 0, 0, 0], ["O", "4c", 0, 0.5, 0], ["O", "4e", 0, 0, 0.1618]], "relaxed_in": "r²SCAN", "starting_structure": "a measured one from the Crystallography Open Database"}, "notes_on_the_results": {"notes": ["Elastic constants in GPa (atoms relaxed under strains of about 2%, x along a and y in the plane of a and b): C₁₁ = 314, C₁₂ = 63.0, C₁₃ = 79.4, C₃₃ = 252, C₄₄ = 64.7, C₆₆ = 58.1.", "A polycrystal, by Hill's mean: bulk modulus 147 GPa, shear modulus 78.1 GPa, Young's modulus 199 GPa, Poisson's ratio 0.27."]}, "run_times": {"this_calculation": ["Our DFT code, r²SCAN relaxation in a fixed cell for the elastic constants, 5 runs (7 atoms, 17×17×17 k-mesh, spin-polarised, 5 steps): 1.7 to 5.2 min each on 16 vCPUs (AMD EPYC), summing to 17 min."]}}